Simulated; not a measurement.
{"formula": "AgTe3", "space_group": "Im-3m", "property": "shifts of the vibrations at Γ with pressure", "method": {"name": "harmonic modes at Γ, from force constants by displacements in r²SCAN+rVV10, in cells with 2% less and more volume, with the shape and atoms relaxed", "program": "The DFT code, with our own scripts for the modes and their slopes", "known_error": "In our only test on a metal, Sb, the slope was nearly twice the measured one, while in 14 insulators without moments, half of 62 measured slopes, all under 10 cm⁻¹ per GPa, were met within 0.4."}, "notes": ["A Grüneisen parameter is −d ln ν/d ln V, and a slope is that times the frequency over the bulk modulus, both at zero pressure and 0 K.", "In our tests, two codes' Grüneisen parameters differed by up to 0.15 for lines above 170 cm⁻¹, and mostly by up to 0.4 for those from 90 to 150, and none under 90 was compared. For a line near 90 cm⁻¹ that pressure softens fast, they were −5.9 and −4.4.", "In our tests on 20 non-magnetic metals in r²SCAN, 1.5 times the k-points along each axis changed the highest line's Grüneisen parameter by 3% or less in 18, and by 10 and 14% in the other two.", "The k-points can move a metal's low modes far: in our tests a denser mesh raised one by half in one metal, and made a large imaginary one real in another.", "The values leave out spin–orbit coupling.", "The remaining notes are on the crystal's structure and ground state.", "The measured crystal that matches it was made under high pressure, and may be only metastable at normal pressure."], "caution": "Some of these results are doubtful; see the notes after them.", "values": {"highest_mode_slope_cm-1_per_GPa": 7.8, "highest_mode_gruneisen_parameter": 3.8, "least_gruneisen_parameter_of_modes_from_50_cm-1": 1.9, "modes": [{"frequency_cm-1": 52, "symmetry": "T1u", "allowed_in": "infrared", "gruneisen_parameter": 1.9, "slope_cm-1_per_GPa": 1.7, "kinetic_energy_and_motion": "Ag 63%, Te 37%"}, {"frequency_cm-1": 96, "symmetry": "T1u", "allowed_in": "infrared", "gruneisen_parameter": 2.3, "slope_cm-1_per_GPa": 3.8, "kinetic_energy_and_motion": "Te 85%, Ag 15%; stretches Ag–Te"}, {"frequency_cm-1": 119, "symmetry": "T2u", "allowed_in": "neither Raman nor infrared", "gruneisen_parameter": 3.8, "slope_cm-1_per_GPa": 7.8, "kinetic_energy_and_motion": "Te 100%; stretches Te–Te"}], "bulk_modulus_GPa": 59}, "structure": {"cell": {"a": 6.074}, "sites": [["Ag", "2a", 0, 0, 0], ["Te", "6b", 0, 0.5, 0.5]], "relaxed_in": "r²SCAN+rVV10", "starting_structure": "a measured one from the Crystallography Open Database"}, "ground_state": {"method": "r²SCAN+rVV10", "program": "dft", "energy_above_hull_meV_per_atom": 11, "magnetic_order": "none"}, "notes_on_the_results": {"notes": ["If it's really a metal, free electrons largely hide the infrared lines.", "A separate calculation of its harmonic spectrum, by frozen waves, found no imaginary mode at its own wavevectors.", "The remaining notes are on the crystal's structure and ground state.", "The crystal's relaxation began in space group R3m with 4 atoms in the primitive cell, and ended within 0.03 Å of the higher symmetry of space group Im-3m."]}, "run_times": {"this_property": ["r²SCAN+rVV10 relaxation in a fixed cell, 5 runs (4 atoms, 13×13×13 k-mesh, 1 step): 9 to 20 s each on 16 vCPUs, summing to 62 s.", "r²SCAN+rVV10 finite-difference Γ-point phonons with their ground state, 3 runs (4 atoms, 13×13×13 k-mesh): 2.3 to 2.5 min each on 16 vCPUs (AMD EPYC), summing to 7.2 min.", "Together these used 2.2 vCPU-hours."]}}